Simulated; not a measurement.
{"subject": "A step of wet etching: the Ge–N bond of GeF₃–NH₂, attacked in water by HF with H₃O⁺, with 3 further water molecules", "context": "The cluster is a free molecule that stands for one site of the oxidised surface of a nitride of Ge, with no lattice to hold it. The etchant is met in acidified HF. Clusters and etchants are crossed systematically, so this needn't be a workable etch, and one step's rate isn't a film's etch rate.", "cluster_smiles": "[F][Ge:1]([F])([F])[NH2:2]", "etchant_smiles": "[FH:3].[OH3+]", "numbered_atoms": "1 is the centre, 2 leaves it, and 3 or an atom like it attacks. Protons on N, O, S and halogens are free to move, so the names are of the starting forms.", "total_charge": 1, "method": {"search": "A learned potential (OrbMol-v2), with a correction for the solvent that we fitted to DFT, searched at random for the complexes, intermediates and saddles, with protons passing directly or by way of the other molecules. It kept only paths on which the named etchant breaks the named bond, though a water may bind the centre too, and which leave the cluster's other bonds whole. So an attack by another of the molecules, on another bond or on a capping group may be faster. Most of that search ran on a quicker network that we taught to copy the potential, which then refined the lowest. All structures are closed shells, so no path by way of radicals, or of the solid's own electrons and holes, was searched.", "structures_and_vibrations": "B3LYP-D4 in PySCF, in a C-PCM continuum of water with SMD's radii (but at least 2 Å for metals), then converged the lowest candidates, followed each saddle downhill to both its ends by relaxations in short steps, and gave the vibrations, by differences of its forces. Its basis is def2-SVP on H to F, and def2-TZVP on heavier atoms without the main groups' f functions, with diffuse functions on N, chalcogens and halogens. Every structure, vibration and energy here is from DFT or beyond. ", "energies": "Final energies are single points by PySCF, in the def2-TZVPD basis with density fitting, in SMD's continuum of water at 25 °C, with SMD18's radii for Br and I and at least 2 Å for each metal. Elements past Kr have def2's scalar-relativistic core potentials, and there is no other relativity, no spin–orbit coupling and no counterpoise correction. The second continuum is C-PCM, with 1.2 times the van der Waals radii (1.32 Å for H, and at least 2.4 Å for metals) and no surface tensions. The values in a vacuum are on the same structures. There most ions with two or more negative charges don't bind their last electrons, which only the basis holds in. CCSD(T) is a composite estimate of its basis limit in a vacuum, with ωB97M-V's solvation energy added: Hartree–Fock in quadruple zeta, MP2's correlation extrapolated from triple and quadruple zeta (both by PySCF), and Psi4's DLPNO-CCSD(T) less its local MP2 in triple zeta, with its normal cut-offs, but for a tight one on pairs and looser ones on triples. The bases are jun-cc-pV(n+d)Z for H, B to F and Al to Cl, cc-pwCVnZ for the d block, and aug-cc-pwCVnZ less its highest diffuse shell for the heavier p block, with core potentials from Cu on. The d block's outer cores and the heavier p block's d shells are correlated, and other cores are frozen. On 14 small reactions of ours, the local approximation was 0.014 eV (0.6% of their mean size) from canonical CCSD(T) on average, and at most 0.04 eV (3%), and bound every complex a little too weakly.", "charges_and_bond_orders": "Charges, Wiberg's bond orders (both in intrinsic atomic orbitals) and frontier levels are ωB97M-V's in SMD. Atoms are numbered by their lines in that point's own structure, and angles are in degrees.", "free_energies": "A free energy adds to each method's energy the zero-point and thermal terms of a rigid rotor and harmonic oscillator, with Grimme's free-rotor entropy for soft modes, at 1 mol/L. Each state is the lowest arrangement that was found for it, with no symmetry number or entropy of conformers, so values are for one bond. Changes of conformer and of hydrogen bonds, the moves of protons away from an intermediate's centre or within the reactants' and products' complexes, and a metal's uptake of water are all taken to be fast.", "barriers_and_rates": "The barrier is the largest rise in free energy along the path, from the separate reactants, their complex, or any intermediate that is reached before that rise's top. B3LYP-D4, with estimated thermal terms, judges which minima off the path are so reached. But where such a minimum seemed deep enough to raise the barrier, and its way in lay within about 30 kJ/mol of that top, ωB97M-V at 25 °C settles it for all methods. Every method's barrier is along the path that is lowest by ωB97M-V, which needn't be its own lowest. Rates are Eyring's, with no tunnelling or recrossing. The continuum is that of pure water at 25 °C at every temperature, which is a rough stand-in for a hot or concentrated bath, and its own entropy is counted in the energy. Bringing molecules together costs a gas's entropy here, so a barrier from the separate reactants probably grows too fast with temperature, by roughly 15 kJ/mol in 100 K, and these rates give no reliable activation energy."}, "known_errors": "These calculations missed their check against measurements, in every method. On 31 measured rates of molecules in water, ωB97M-V's barriers are 13 kJ/mol (17%) off on average, which is over a hundredfold in rate. It orders 49 of 53 clearly different pairs of molecules' rates rightly, but its differences are about as far off as the measured ones are large. Against 19 etch rates of Si, Ge and their compounds, each taken as one site's barrier, it's 27 kJ/mol (30%) off, and orders only 16 of 21 clear pairs rightly, so it doesn't predict selectivities. Its 22 activation energies are 30 kJ/mol (51%) too low on average. No molecule tested an oxidation, fluoride's attack on Si, or any bond of Si or Ge but Si–O, and nothing tested HfO₂, ZrO₂, a low-k film or any III–V compound but AlN. In our own tests, three new searches in place of the one, with an earlier and less thorough way of following them up, moved 102 barriers by 4 kJ/mol (6%) on average, 13 of them by over 10, and by at most 26. Converging and vibrating the structures again in a triple-zeta basis on every atom moved 21 smaller cases' barriers by 1.2 kJ/mol (1.4%) on average, and by at most 4. The forces leave out the grid's response. Adding it, on a finer grid, moved 34 structures' free energies by 0.3 kJ/mol on average (0.4% of a typical barrier), and by at most 3.", "separate_reactants": {"about": "The zero of every level is the cluster alone at 1 mol/L, and the etchant together with its waters at 1 mol/L, each in the continuum. That leaves out the coming together of HF and H₃O⁺ from a dilute bath, whose free energy is +21 kJ/mol by ωB97M-V at 1 mol/L, from three waters round each.", "cluster": {"centre": "Ge2", "centre's_charge": 1.94, "centre's_neighbours": [{"atoms": "Ge2–N1", "group": "NH₂, which leaves", "length_ang": 1.785, "bond_order": 0.96, "charge": -0.97, "hydrogen_bonds_accepted": 0}, {"atoms": "Ge2–F3", "group": "F", "length_ang": 1.741, "bond_order": 0.66, "charge": -0.56, "hydrogen_bonds_accepted": 0, "angle_from_the_leaving_atom": 112}, {"atoms": "Ge2–F4", "group": "F", "length_ang": 1.741, "bond_order": 0.66, "charge": -0.56, "hydrogen_bonds_accepted": 0, "angle_from_the_leaving_atom": 112}, {"atoms": "Ge2–F5", "group": "F", "length_ang": 1.75, "bond_order": 0.65, "charge": -0.56, "hydrogen_bonds_accepted": 0, "angle_from_the_leaving_atom": 121}], "highest_filled_eV": -11.153, "lowest_empty_eV": 0.429}, "etchant_with_its_waters": {"molecules": "HF + H₃O⁺ + 3 H₂O", "highest_filled_eV": -12.274, "imaginary_modes_counted_as_real_per_cm": ["30i"]}}, "mechanism": "associative: the centre takes a new group, and the bond breaks afterwards", "lowest_path_found": [{"point": "the reactants' complex", "molecules": "GeH₂NF₃ + HF + H₃O⁺ + 3 H₂O", "free_energy_at_25_C_kJ_per_mol": {"ωB97M-V": 27.7, "PBE0-D3(BJ)": 22.3, "r²SCAN-D4": 23.6, "LC-ωPBE-D3(BJ)": 29.3, "ωB97M-V in C-PCM": 34.2}, "energy_without_thermal_terms_by_ωB97M-V_kJ_per_mol": -33.4, "centre": "Ge2", "centre's_charge": 1.96, "centre's_neighbours": [{"atoms": "Ge2–N5", "group": "NH₂, which leaves", "length_ang": 1.805, "bond_order": 0.89, "charge": -0.93, "hydrogen_bonds_accepted": 1}, {"atoms": "Ge2–F1", "group": "F", "length_ang": 1.741, "bond_order": 0.66, "charge": -0.53, "hydrogen_bonds_accepted": 1, "angle_from_the_leaving_atom": 112}, {"atoms": "Ge2–F3", "group": "F", "length_ang": 1.738, "bond_order": 0.68, "charge": -0.54, "hydrogen_bonds_accepted": 0, "angle_from_the_leaving_atom": 119}, {"atoms": "Ge2–F4", "group": "F", "length_ang": 1.739, "bond_order": 0.66, "charge": -0.54, "hydrogen_bonds_accepted": 1, "angle_from_the_leaving_atom": 112}]}, {"point": "saddle 1", "what": "Between the two ends of its descents, Ge2–F6 forms and H13 moves from F6 to O9.", "unstable_mode_per_cm": "60i", "that_mode_mostly_changes": ["Ge2–F6"], "free_energy_at_25_C_kJ_per_mol": {"ωB97M-V": 28.6, "PBE0-D3(BJ)": 29.0, "r²SCAN-D4": 30.6, "LC-ωPBE-D3(BJ)": 31.8, "ωB97M-V in C-PCM": 32.4}, "energy_without_thermal_terms_by_ωB97M-V_kJ_per_mol": -28.7, "centre": "Ge2", "centre's_charge": 1.94, "centre's_neighbours": [{"atoms": "Ge2–N5", "group": "NH₂, which leaves", "length_ang": 1.806, "bond_order": 0.89, "charge": -0.93, "hydrogen_bonds_accepted": 1}, {"atoms": "Ge2–F1", "group": "F", "length_ang": 1.74, "bond_order": 0.67, "charge": -0.54, "hydrogen_bonds_accepted": 0, "angle_from_the_leaving_atom": 119}, {"atoms": "Ge2–F3", "group": "F", "length_ang": 1.736, "bond_order": 0.68, "charge": -0.55, "hydrogen_bonds_accepted": 0, "angle_from_the_leaving_atom": 111}, {"atoms": "Ge2–F4", "group": "F", "length_ang": 1.74, "bond_order": 0.66, "charge": -0.54, "hydrogen_bonds_accepted": 0, "angle_from_the_leaving_atom": 112}, {"atoms": "Ge2–F6", "group": "FH", "length_ang": 3.206, "bond_order": 0, "charge": -0.55, "hydrogen_bonds_accepted": 0, "angle_from_the_leaving_atom": 65}], "other_changing_bonds": [{"atoms": "F6–H13", "length_ang": 0.989, "bond_order": 0.6}, {"atoms": "O9–H13", "length_ang": 1.49, "bond_order": 0.21}], "other_imaginary_modes_counted_as_real_per_cm": ["81i", "24i"]}, {"point": "intermediate 1", "what": "an adduct", "molecules": "GeH₂NF₄⁻ + 2 H₃O⁺ + 2 H₂O", "free_energy_at_25_C_kJ_per_mol": {"ωB97M-V": -8.1, "PBE0-D3(BJ)": -4.8, "r²SCAN-D4": -15.2, "LC-ωPBE-D3(BJ)": -3.5, "ωB97M-V in C-PCM": 5.9}, "energy_without_thermal_terms_by_ωB97M-V_kJ_per_mol": -83.3, "centre": "Ge2", "centre's_charge": 1.88, "centre's_neighbours": [{"atoms": "Ge2–N5", "group": "NH₂, which leaves", "length_ang": 1.843, "bond_order": 0.79, "charge": -0.92, "hydrogen_bonds_accepted": 1}, {"atoms": "Ge2–F1", "group": "F", "length_ang": 1.764, "bond_order": 0.63, "charge": -0.57, "hydrogen_bonds_accepted": 0, "angle_from_the_leaving_atom": 125}, {"atoms": "Ge2–F3", "group": "F", "length_ang": 1.834, "bond_order": 0.51, "charge": -0.6, "hydrogen_bonds_accepted": 1, "angle_from_the_leaving_atom": 93}, {"atoms": "Ge2–F4", "group": "F", "length_ang": 1.768, "bond_order": 0.62, "charge": -0.58, "hydrogen_bonds_accepted": 0, "angle_from_the_leaving_atom": 120}, {"atoms": "Ge2–F6", "group": "F", "length_ang": 1.878, "bond_order": 0.46, "charge": -0.58, "hydrogen_bonds_accepted": 1, "angle_from_the_leaving_atom": 91}]}, {"point": "saddle 2", "what": "Between the two ends of its descents, H15 moves from O7 to N5.", "unstable_mode_per_cm": "592i", "that_mode_mostly_changes": ["N5–H15", "O7–H15"], "free_energy_at_25_C_kJ_per_mol": {"ωB97M-V": -11.8, "PBE0-D3(BJ)": -11.3, "r²SCAN-D4": -20.7, "LC-ωPBE-D3(BJ)": -9.6, "ωB97M-V in C-PCM": -1.7}, "energy_without_thermal_terms_by_ωB97M-V_kJ_per_mol": -79.0, "note": "By ωB97M-V, with the thermal terms, it lies under a neighbouring minimum, and so is no barrier from that side.", "centre": "Ge2", "centre's_charge": 1.9, "centre's_neighbours": [{"atoms": "Ge2–N5", "group": "NH₂, which leaves", "length_ang": 1.862, "bond_order": 0.73, "charge": -0.87, "hydrogen_bonds_accepted": 1}, {"atoms": "Ge2–F1", "group": "F", "length_ang": 1.806, "bond_order": 0.56, "charge": -0.62, "hydrogen_bonds_accepted": 0, "angle_from_the_leaving_atom": 94}, {"atoms": "Ge2–F3", "group": "F", "length_ang": 1.778, "bond_order": 0.6, "charge": -0.56, "hydrogen_bonds_accepted": 1, "angle_from_the_leaving_atom": 120}, {"atoms": "Ge2–F4", "group": "F", "length_ang": 1.762, "bond_order": 0.63, "charge": -0.57, "hydrogen_bonds_accepted": 0, "angle_from_the_leaving_atom": 124}, {"atoms": "Ge2–F6", "group": "F", "length_ang": 1.871, "bond_order": 0.46, "charge": -0.58, "hydrogen_bonds_accepted": 1, "angle_from_the_leaving_atom": 90}], "other_changing_bonds": [{"atoms": "N5–H15", "length_ang": 1.365, "bond_order": 0.37}, {"atoms": "O7–H15", "length_ang": 1.159, "bond_order": 0.48}]}, {"point": "intermediate 2", "what": "an adduct", "molecules": "GeH₃NF₄ + H₃O⁺ + 3 H₂O", "free_energy_at_25_C_kJ_per_mol": {"ωB97M-V": -51.9, "PBE0-D3(BJ)": -47.7, "r²SCAN-D4": -54.7, "LC-ωPBE-D3(BJ)": -49.0, "ωB97M-V in C-PCM": -48.0}, "energy_without_thermal_terms_by_ωB97M-V_kJ_per_mol": -126.0, "centre": "Ge2", "centre's_charge": 1.93, "centre's_neighbours": [{"atoms": "Ge2–N5", "group": "NH₃, which leaves", "length_ang": 1.933, "bond_order": 0.6, "charge": -0.75, "hydrogen_bonds_accepted": 0}, {"atoms": "Ge2–F1", "group": "F", "length_ang": 1.797, "bond_order": 0.57, "charge": -0.61, "hydrogen_bonds_accepted": 0, "angle_from_the_leaving_atom": 89}, {"atoms": "Ge2–F3", "group": "F", "length_ang": 1.756, "bond_order": 0.65, "charge": -0.56, "hydrogen_bonds_accepted": 0, "angle_from_the_leaving_atom": 120}, {"atoms": "Ge2–F4", "group": "F", "length_ang": 1.77, "bond_order": 0.61, "charge": -0.55, "hydrogen_bonds_accepted": 1, "angle_from_the_leaving_atom": 122}, {"atoms": "Ge2–F6", "group": "F", "length_ang": 1.818, "bond_order": 0.53, "charge": -0.59, "hydrogen_bonds_accepted": 1, "angle_from_the_leaving_atom": 90}]}, {"point": "saddle 3", "what": "Between the two ends of its descents, Ge2–O8 forms and H13 moves from O8 to O7.", "unstable_mode_per_cm": "33i", "that_mode_mostly_changes": ["Ge2–O8"], "free_energy_at_25_C_kJ_per_mol": {"ωB97M-V": -47.0, "PBE0-D3(BJ)": -38.1, "r²SCAN-D4": -48.4, "LC-ωPBE-D3(BJ)": -42.6, "ωB97M-V in C-PCM": -47.0}, "energy_without_thermal_terms_by_ωB97M-V_kJ_per_mol": -116.2, "centre": "Ge2", "centre's_charge": 1.92, "centre's_neighbours": [{"atoms": "Ge2–N5", "group": "NH₃, which leaves", "length_ang": 1.974, "bond_order": 0.55, "charge": -0.75, "hydrogen_bonds_accepted": 0}, {"atoms": "Ge2–F1", "group": "F", "length_ang": 1.756, "bond_order": 0.62, "charge": -0.57, "hydrogen_bonds_accepted": 0, "angle_from_the_leaving_atom": 95}, {"atoms": "Ge2–F3", "group": "F", "length_ang": 1.783, "bond_order": 0.6, "charge": -0.58, "hydrogen_bonds_accepted": 0, "angle_from_the_leaving_atom": 168}, {"atoms": "Ge2–F4", "group": "F", "length_ang": 1.778, "bond_order": 0.6, "charge": -0.58, "hydrogen_bonds_accepted": 0, "angle_from_the_leaving_atom": 87}, {"atoms": "Ge2–F6", "group": "F", "length_ang": 1.791, "bond_order": 0.57, "charge": -0.57, "hydrogen_bonds_accepted": 1, "angle_from_the_leaving_atom": 86}, {"atoms": "Ge2–O8", "group": "OH₃", "length_ang": 3.192, "bond_order": 0, "charge": -0.59, "hydrogen_bonds_accepted": 0, "angle_from_the_leaving_atom": 87}], "other_changing_bonds": [{"atoms": "O7–H13", "length_ang": 1.535, "bond_order": 0.18}, {"atoms": "O8–H13", "length_ang": 1.026, "bond_order": 0.64}]}, {"point": "intermediate 3", "what": "an adduct", "molecules": "GeH₅NOF₄ + H₃O⁺ + 2 H₂O", "free_energy_at_25_C_kJ_per_mol": {"ωB97M-V": -92.5, "PBE0-D3(BJ)": -78.4, "r²SCAN-D4": -97.5, "LC-ωPBE-D3(BJ)": -84.4, "ωB97M-V in C-PCM": -88.9}, "energy_without_thermal_terms_by_ωB97M-V_kJ_per_mol": -176.2, "centre": "Ge2", "centre's_charge": 1.86, "centre's_neighbours": [{"atoms": "Ge2–N5", "group": "NH₃, which leaves", "length_ang": 1.996, "bond_order": 0.51, "charge": -0.74, "hydrogen_bonds_accepted": 0}, {"atoms": "Ge2–F1", "group": "F", "length_ang": 1.821, "bond_order": 0.52, "charge": -0.59, "hydrogen_bonds_accepted": 1, "angle_from_the_leaving_atom": 89}, {"atoms": "Ge2–F3", "group": "F", "length_ang": 1.797, "bond_order": 0.56, "charge": -0.61, "hydrogen_bonds_accepted": 0, "angle_from_the_leaving_atom": 91}, {"atoms": "Ge2–F4", "group": "F", "length_ang": 1.834, "bond_order": 0.51, "charge": -0.57, "hydrogen_bonds_accepted": 1, "angle_from_the_leaving_atom": 178}, {"atoms": "Ge2–F6", "group": "F", "length_ang": 1.804, "bond_order": 0.55, "charge": -0.62, "hydrogen_bonds_accepted": 0, "angle_from_the_leaving_atom": 90}, {"atoms": "Ge2–O7", "group": "OH₂", "length_ang": 1.996, "bond_order": 0.41, "charge": -0.67, "hydrogen_bonds_accepted": 0, "angle_from_the_leaving_atom": 88}]}, {"point": "saddle 4", "what": "Between the two ends of its descents, Ge2–N5 breaks and H18 moves from O10 to N5.", "unstable_mode_per_cm": "188i", "that_mode_mostly_changes": ["Ge2–N5", "N5–H18"], "free_energy_at_25_C_kJ_per_mol": {"ωB97M-V": 4.7, "PBE0-D3(BJ)": 20.0, "r²SCAN-D4": 0.9, "LC-ωPBE-D3(BJ)": 17.5, "ωB97M-V in C-PCM": 19.4}, "energy_without_thermal_terms_by_ωB97M-V_kJ_per_mol": -74.9, "centre": "Ge2", "centre's_charge": 1.91, "centre's_neighbours": [{"atoms": "Ge2–N5", "group": "NH₃, which leaves", "length_ang": 2.738, "bond_order": 0.14, "charge": -0.83, "hydrogen_bonds_accepted": 1}, {"atoms": "Ge2–F1", "group": "F", "length_ang": 1.789, "bond_order": 0.58, "charge": -0.59, "hydrogen_bonds_accepted": 0, "angle_from_the_leaving_atom": 75}, {"atoms": "Ge2–F3", "group": "F", "length_ang": 1.773, "bond_order": 0.6, "charge": -0.58, "hydrogen_bonds_accepted": 0, "angle_from_the_leaving_atom": 77}, {"atoms": "Ge2–F4", "group": "F", "length_ang": 1.762, "bond_order": 0.61, "charge": -0.58, "hydrogen_bonds_accepted": 0, "angle_from_the_leaving_atom": 170}, {"atoms": "Ge2–F6", "group": "F", "length_ang": 1.773, "bond_order": 0.6, "charge": -0.58, "hydrogen_bonds_accepted": 0, "angle_from_the_leaving_atom": 79}, {"atoms": "Ge2–O7", "group": "OH₂", "length_ang": 1.929, "bond_order": 0.48, "charge": -0.66, "hydrogen_bonds_accepted": 0, "angle_from_the_leaving_atom": 97}], "other_changing_bonds": [{"atoms": "N5–H18", "length_ang": 1.772, "bond_order": 0.11}], "other_imaginary_modes_counted_as_real_per_cm": ["11i"]}, {"point": "the products' complex", "molecules": "GeH₄O₂F₄ + NH₄⁺ + 2 H₂O", "free_energy_at_25_C_kJ_per_mol": {"ωB97M-V": -118.9, "PBE0-D3(BJ)": -100.6, "r²SCAN-D4": -123.5, "LC-ωPBE-D3(BJ)": -111.5, "ωB97M-V in C-PCM": -124.4}, "energy_without_thermal_terms_by_ωB97M-V_kJ_per_mol": -195.7, "centre": "Ge2", "centre's_charge": 1.87, "centre's_neighbours": [{"atoms": "Ge2–N5", "group": "NH₄, which leaves", "length_ang": 3.781, "bond_order": 0, "charge": -0.6, "hydrogen_bonds_accepted": 0}, {"atoms": "Ge2–F1", "group": "F", "length_ang": 1.797, "bond_order": 0.55, "charge": -0.61, "hydrogen_bonds_accepted": 0}, {"atoms": "Ge2–F3", "group": "F", "length_ang": 1.801, "bond_order": 0.54, "charge": -0.61, "hydrogen_bonds_accepted": 0}, {"atoms": "Ge2–F4", "group": "F", "length_ang": 1.797, "bond_order": 0.56, "charge": -0.61, "hydrogen_bonds_accepted": 0}, {"atoms": "Ge2–F6", "group": "F", "length_ang": 1.82, "bond_order": 0.52, "charge": -0.59, "hydrogen_bonds_accepted": 1}, {"atoms": "Ge2–O7", "group": "OH₂", "length_ang": 1.982, "bond_order": 0.42, "charge": -0.68, "hydrogen_bonds_accepted": 0}, {"atoms": "Ge2–O10", "group": "OH₂", "length_ang": 1.956, "bond_order": 0.44, "charge": -0.69, "hydrogen_bonds_accepted": 0}]}], "barrier": {"at_25_C_kJ_per_mol": {"ωB97M-V": 97.2, "PBE0-D3(BJ)": 98.4, "r²SCAN-D4": 98.4, "LC-ωPBE-D3(BJ)": 101.9, "ωB97M-V in C-PCM": 108.3}, "range_over_the_methods_kJ_per_mol": 11.1, "that_range_as_percent_of_ωB97M-V's_barrier": 11, "by_ωB97M-V_it_runs": "from intermediate 3 to saddle 4", "its_parts_by_ωB97M-V_kJ_per_mol": {"energy_in_a_vacuum": 161.2, "the_continuum": -59.9, "zero_point_energy": -2.8, "thermal_enthalpy": -0.3, "minus_T_times_entropy": -1.1}, "the_same_rise_by_the_structures'_B3LYP-D4_kJ_per_mol": 100.1}, "rates": [{"celsius": 25, "barrier_by_ωB97M-V_kJ_per_mol": 97.2, "log10_of_the_rate_per_second_with_1_mol_per_L_of_etchant_with_its_parts_together": {"ωB97M-V": -4.2, "PBE0-D3(BJ)": -4.4, "r²SCAN-D4": -4.4, "LC-ωPBE-D3(BJ)": -5.1, "ωB97M-V in C-PCM": -6.2}}, {"celsius": 80, "barrier_by_ωB97M-V_kJ_per_mol": 96.9, "log10_of_the_rate_per_second_with_1_mol_per_L_of_etchant_with_its_parts_together": {"ωB97M-V": -1.5, "PBE0-D3(BJ)": -1.6, "r²SCAN-D4": -1.6, "LC-ωPBE-D3(BJ)": -2.2, "ωB97M-V in C-PCM": -3.1}}], "another_path": {"mechanism": "associative: the centre takes a new group, and the bond breaks afterwards", "points": ["the reactants' complex", {"point": "held point 1", "what": "No lower saddle was found for this part, in which Ge2–O7 forms, H15 moves from O7 to F6 and H16 moves from F6 to N5. In its place this is the structure relaxed with Ge2–O7 held apart, from which DFT falls to the bonded side when it's let go.", "force_left_on_that_bond_eV_per_ang": 0.06, "free_energy_at_25_C_kJ_per_mol": {"ωB97M-V": 29.4, "PBE0-D3(BJ)": 28.4, "r²SCAN-D4": 29.9, "LC-ωPBE-D3(BJ)": 31.5, "ωB97M-V in C-PCM": 28.9}, "energy_without_thermal_terms_by_ωB97M-V_kJ_per_mol": -26.1, "centre": "Ge2", "centre's_charge": 1.95, "centre's_neighbours": [{"atoms": "Ge2–N5", "group": "NH₂, which leaves", "length_ang": 1.815, "bond_order": 0.85, "charge": -0.91, "hydrogen_bonds_accepted": 1}, {"atoms": "Ge2–F1", "group": "F", "length_ang": 1.739, "bond_order": 0.67, "charge": -0.55, "hydrogen_bonds_accepted": 0, "angle_from_the_leaving_atom": 114}, {"atoms": "Ge2–F3", "group": "F", "length_ang": 1.735, "bond_order": 0.68, "charge": -0.55, "hydrogen_bonds_accepted": 0, "angle_from_the_leaving_atom": 114}, {"atoms": "Ge2–F4", "group": "F", "length_ang": 1.734, "bond_order": 0.68, "charge": -0.54, "hydrogen_bonds_accepted": 0, "angle_from_the_leaving_atom": 114}, {"atoms": "Ge2–O7", "group": "OH₂", "length_ang": 3.458, "bond_order": 0, "charge": -0.72, "hydrogen_bonds_accepted": 1, "angle_from_the_leaving_atom": 79}], "other_imaginary_modes_counted_as_real_per_cm": ["62i"]}, {"point": "intermediate 4", "what": "an adduct", "molecules": "GeH₄NOF₃ + HF + H₃O⁺ + 2 H₂O", "free_energy_at_25_C_kJ_per_mol": {"ωB97M-V": -44.2, "PBE0-D3(BJ)": -41.8, "r²SCAN-D4": -50.1, "LC-ωPBE-D3(BJ)": -42.9, "ωB97M-V in C-PCM": -37.8}, "energy_without_thermal_terms_by_ωB97M-V_kJ_per_mol": -118.2, "centre": "Ge2", "centre's_charge": 1.88, "centre's_neighbours": [{"atoms": "Ge2–N5", "group": "NH₃, which leaves", "length_ang": 1.987, "bond_order": 0.53, "charge": -0.75, "hydrogen_bonds_accepted": 0}, {"atoms": "Ge2–F1", "group": "F", "length_ang": 1.771, "bond_order": 0.61, "charge": -0.58, "hydrogen_bonds_accepted": 0, "angle_from_the_leaving_atom": 88}, {"atoms": "Ge2–F3", "group": "F", "length_ang": 1.829, "bond_order": 0.53, "charge": -0.57, "hydrogen_bonds_accepted": 1, "angle_from_the_leaving_atom": 177}, {"atoms": "Ge2–F4", "group": "F", "length_ang": 1.766, "bond_order": 0.62, "charge": -0.57, "hydrogen_bonds_accepted": 0, "angle_from_the_leaving_atom": 90}, {"atoms": "Ge2–O7", "group": "OH", "length_ang": 1.795, "bond_order": 0.72, "charge": -0.82, "hydrogen_bonds_accepted": 1, "angle_from_the_leaving_atom": 90}]}, {"point": "saddle 5", "what": "Between the two ends of its descents, Ge2–F6 forms and H19 moves from F6 to O9.", "unstable_mode_per_cm": "49i", "that_mode_mostly_changes": ["Ge2–F6"], "free_energy_at_25_C_kJ_per_mol": {"ωB97M-V": -33.5, "PBE0-D3(BJ)": -24.7, "r²SCAN-D4": -36.6, "LC-ωPBE-D3(BJ)": -26.9, "ωB97M-V in C-PCM": -34.3}, "energy_without_thermal_terms_by_ωB97M-V_kJ_per_mol": -110.7, "centre": "Ge2", "centre's_charge": 1.86, "centre's_neighbours": [{"atoms": "Ge2–N5", "group": "NH₃, which leaves", "length_ang": 1.963, "bond_order": 0.57, "charge": -0.74, "hydrogen_bonds_accepted": 0}, {"atoms": "Ge2–F1", "group": "F", "length_ang": 1.762, "bond_order": 0.62, "charge": -0.58, "hydrogen_bonds_accepted": 0, "angle_from_the_leaving_atom": 104}, {"atoms": "Ge2–F3", "group": "F", "length_ang": 1.81, "bond_order": 0.55, "charge": -0.61, "hydrogen_bonds_accepted": 0, "angle_from_the_leaving_atom": 87}, {"atoms": "Ge2–F4", "group": "F", "length_ang": 1.822, "bond_order": 0.52, "charge": -0.59, "hydrogen_bonds_accepted": 1, "angle_from_the_leaving_atom": 86}, {"atoms": "Ge2–F6", "group": "FH", "length_ang": 2.838, "bond_order": 0.06, "charge": -0.54, "hydrogen_bonds_accepted": 0, "angle_from_the_leaving_atom": 68}, {"atoms": "Ge2–O7", "group": "OH", "length_ang": 1.798, "bond_order": 0.72, "charge": -0.8, "hydrogen_bonds_accepted": 1, "angle_from_the_leaving_atom": 146}], "other_changing_bonds": [{"atoms": "F6–H19", "length_ang": 0.987, "bond_order": 0.6}, {"atoms": "O9–H19", "length_ang": 1.499, "bond_order": 0.2}]}, {"point": "intermediate 5", "what": "an adduct", "molecules": "GeH₄NOF₄⁻ + 2 H₃O⁺ + H₂O", "free_energy_at_25_C_kJ_per_mol": {"ωB97M-V": -56.7, "PBE0-D3(BJ)": -45.9, "r²SCAN-D4": -66.6, "LC-ωPBE-D3(BJ)": -50.0, "ωB97M-V in C-PCM": -44.3}, "energy_without_thermal_terms_by_ωB97M-V_kJ_per_mol": -140.2, "centre": "Ge2", "centre's_charge": 1.82, "centre's_neighbours": [{"atoms": "Ge2–N5", "group": "NH₃, which leaves", "length_ang": 2.01, "bond_order": 0.51, "charge": -0.74, "hydrogen_bonds_accepted": 0}, {"atoms": "Ge2–F1", "group": "F", "length_ang": 1.89, "bond_order": 0.43, "charge": -0.58, "hydrogen_bonds_accepted": 1, "angle_from_the_leaving_atom": 85}, {"atoms": "Ge2–F3", "group": "F", "length_ang": 1.82, "bond_order": 0.53, "charge": -0.63, "hydrogen_bonds_accepted": 0, "angle_from_the_leaving_atom": 89}, {"atoms": "Ge2–F4", "group": "F", "length_ang": 1.874, "bond_order": 0.45, "charge": -0.58, "hydrogen_bonds_accepted": 1, "angle_from_the_leaving_atom": 87}, {"atoms": "Ge2–F6", "group": "F", "length_ang": 1.82, "bond_order": 0.53, "charge": -0.63, "hydrogen_bonds_accepted": 0, "angle_from_the_leaving_atom": 87}, {"atoms": "Ge2–O7", "group": "OH", "length_ang": 1.839, "bond_order": 0.64, "charge": -0.83, "hydrogen_bonds_accepted": 1, "angle_from_the_leaving_atom": 176}], "imaginary_modes_counted_as_real_per_cm": ["39i"]}, {"point": "saddle 6", "what": "Between the two ends of its descents, H11 moves from O8 to O7 and H17 moves from O10 to O8.", "unstable_mode_per_cm": "644i", "that_mode_mostly_changes": ["O10–H17", "O8–H17"], "free_energy_at_25_C_kJ_per_mol": {"ωB97M-V": -61.9, "PBE0-D3(BJ)": -53.5, "r²SCAN-D4": -75.9, "LC-ωPBE-D3(BJ)": -57.3, "ωB97M-V in C-PCM": -47.5}, "energy_without_thermal_terms_by_ωB97M-V_kJ_per_mol": -134.6, "note": "By ωB97M-V, with the thermal terms, it lies under a neighbouring minimum, and so is no barrier from that side.", "centre": "Ge2", "centre's_charge": 1.83, "centre's_neighbours": [{"atoms": "Ge2–N5", "group": "NH₃, which leaves", "length_ang": 2.009, "bond_order": 0.51, "charge": -0.74, "hydrogen_bonds_accepted": 0}, {"atoms": "Ge2–F1", "group": "F", "length_ang": 1.861, "bond_order": 0.47, "charge": -0.6, "hydrogen_bonds_accepted": 1, "angle_from_the_leaving_atom": 86}, {"atoms": "Ge2–F3", "group": "F", "length_ang": 1.818, "bond_order": 0.53, "charge": -0.63, "hydrogen_bonds_accepted": 0, "angle_from_the_leaving_atom": 90}, {"atoms": "Ge2–F4", "group": "F", "length_ang": 1.881, "bond_order": 0.44, "charge": -0.57, "hydrogen_bonds_accepted": 1, "angle_from_the_leaving_atom": 88}, {"atoms": "Ge2–F6", "group": "F", "length_ang": 1.82, "bond_order": 0.53, "charge": -0.63, "hydrogen_bonds_accepted": 0, "angle_from_the_leaving_atom": 88}, {"atoms": "Ge2–O7", "group": "OH", "length_ang": 1.856, "bond_order": 0.61, "charge": -0.8, "hydrogen_bonds_accepted": 1, "angle_from_the_leaving_atom": 177}], "other_changing_bonds": [{"atoms": "O7–H11", "length_ang": 1.424, "bond_order": 0.24}, {"atoms": "O8–H11", "length_ang": 1.065, "bond_order": 0.59}, {"atoms": "O8–H17", "length_ang": 1.182, "bond_order": 0.44}, {"atoms": "O10–H17", "length_ang": 1.237, "bond_order": 0.39}], "other_imaginary_modes_counted_as_real_per_cm": ["21i"]}, "intermediate 3", "saddle 4", "the products' complex"], "barrier_at_25_C_kJ_per_mol": {"ωB97M-V": 97.2, "PBE0-D3(BJ)": 98.4, "r²SCAN-D4": 98.4, "LC-ωPBE-D3(BJ)": 101.9, "ωB97M-V in C-PCM": 108.3}}, "net_reaction": {"about": "That bond's reaction with the neutral reagent, between separate molecules in the continuum with no explicit water, each at 1 mol/L but for water, which is pure. Against eight measured equilibria, ωB97M-V's net reactions are 28 kJ/mol (109%) too favourable for the four in which HF replaces a borate's OH, and 6 (47%) off on average for the rest. Against the NBS tables (Wagman et al., J. Phys. Chem. Ref. Data 11, Suppl. 2, 1982), ωB97M-V in SMD hydrates a lone HF 14 kJ/mol (43%) too weakly, and a water 4 kJ/mol (16%) too strongly, which by itself makes the side with HF too high.", "smiles": "F + [NH2][Ge]([F])([F])[F] >> N + [F][Ge]([F])([F])[F]", "free_energy_at_25_C_kJ_per_mol": {"ωB97M-V": 1.9, "PBE0-D3(BJ)": 4.7, "r²SCAN-D4": -4.2, "LC-ωPBE-D3(BJ)": 4.5, "CCSD(T)": 5.2, "ωB97M-V in C-PCM": 1.7}, "energy_without_thermal_terms_by_ωB97M-V_kJ_per_mol": 2.4}, "other_saddles_or_held_points": {"about": "These are the structures' own B3LYP-D4 energies, with no thermal terms, above the reactants' complex. None is on the paths above.", "list": [{"between": ["intermediate 4", "an adduct"], "is_a_saddle": true, "energy_kJ_per_mol": -6.3, "changing_bonds_ang": ["N–H 1.26", "F–H 1.17", "F–H 1.62", "O–H 1.10", "O–H 1.36"]}, {"between": ["the reactants' complex", "intermediate 2"], "is_a_saddle": false, "energy_kJ_per_mol": 2.9, "changing_bonds_ang": ["Ge–F 3.37"]}, {"between": ["the reactants' complex", "an adduct"], "is_a_saddle": false, "energy_kJ_per_mol": 8.8, "changing_bonds_ang": ["Ge–O 3.46"]}]}, "starts_in_the_search": 8286, "series": ["MF₃–NH₂, in which what changes is the element M", "GeF₃–NH₂ with each etchant"], "structures_ang": {"the separate cluster": ["N 0.252 -0.089 -1.194", "Ge 0.010 0.111 0.563", "F 0.091 1.783 1.042", "F 1.253 -0.697 1.476", "F -1.459 -0.434 1.341", "H 0.307 -1.072 -1.475", "H -0.455 0.397 -1.753"], "the reactants' complex": ["F -1.292 -2.106 0.897", "Ge -0.517 -2.270 -0.653", "F -1.151 -3.760 -1.285", "F -1.241 -1.060 -1.671", "N 1.271 -2.060 -0.525", "F 0.971 0.936 2.475", "O 2.049 0.449 0.207", "O -1.699 1.556 -0.523", "O -1.317 0.622 1.971", "O 0.865 2.014 -1.365", "H 1.724 -2.231 -1.431", "H 1.666 -2.715 0.161", "H -1.472 -0.334 1.870", "H 1.753 -0.486 -0.052", "H 1.582 1.120 -0.453", "H 1.678 0.635 1.126", "H -2.414 2.196 -0.670", "H -1.931 0.774 -1.055", "H -0.081 0.793 2.256", "H -1.497 1.010 1.069", "H -0.086 1.976 -1.095", "H 1.138 2.939 -1.252"], "saddle 1": ["F -2.370 -0.465 2.882", "Ge -1.924 -0.339 1.205", "F -3.424 -0.064 0.375", "F -1.093 1.187 1.112", "N -0.986 -1.680 0.440", "F 0.913 -0.969 2.559", "O -1.482 1.188 -2.444", "O 2.380 0.213 -1.189", "O 1.833 1.027 1.418", "O 0.120 -0.741 -1.855", "H -1.589 -2.487 0.245", "H -0.218 -1.971 1.056", "H 1.317 -0.171 2.137", "H -1.484 1.870 -1.753", "H -0.482 0.045 -2.113", "H -1.261 1.660 -3.263", "H 2.287 0.505 -0.253", "H 3.080 -0.460 -1.185", "H 2.524 1.507 1.904", "H 1.088 1.648 1.329", "H -0.283 -1.138 -1.010", "H 1.053 -0.365 -1.598"], "intermediate 1": ["F -1.397 0.073 3.408", "Ge -0.602 -0.005 1.836", "F 0.936 0.690 2.552", "F -0.774 1.454 0.853", "N 0.273 -1.476 1.151", "F -2.232 -0.577 1.099", "O -0.385 0.562 -2.374", "O 2.712 1.277 0.489", "O -2.541 -0.398 -1.401", "O 1.574 -0.550 -0.911", "H -0.363 -2.251 0.948", "H 1.005 -1.807 1.786", "H -2.440 -0.460 -0.392", "H -0.357 1.530 -2.280", "H 0.897 -0.120 -1.508", "H -0.315 0.390 -3.329", "H 3.641 1.101 0.708", "H 2.216 1.154 1.326", "H -1.681 0.014 -1.804", "H -3.289 0.198 -1.595", "H 1.026 -0.999 -0.122", "H 2.095 0.201 -0.441"], "saddle 2": ["F -0.863 -3.262 1.244", "Ge -1.240 -1.988 0.021", "F 0.315 -2.303 -0.781", "F -2.600 -2.920 -0.601", "N -1.389 -0.643 1.300", "F -1.564 -0.732 -1.328", "O 0.782 0.613 1.585", "O 0.435 2.685 -0.159", "O 2.500 -0.989 0.427", "O 0.112 1.026 -2.055", "H -0.565 0.329 -1.767", "H -1.660 -1.030 2.210", "H 1.183 3.293 -0.292", "H -2.089 0.053 1.025", "H -0.212 0.031 1.460", "H 0.700 1.427 1.026", "H 3.094 -0.553 -0.205", "H -0.337 3.248 0.023", "H 1.896 -1.529 -0.119", "H 1.498 0.042 1.151", "H 0.223 1.737 -1.307", "H -0.220 1.465 -2.859"], "intermediate 2": ["F -1.207 2.145 -2.185", "Ge -1.586 0.563 -1.421", "F -3.167 0.512 -2.182", "F -0.227 -0.178 -2.282", "N -1.387 1.388 0.316", "F -1.907 -1.034 -0.615", "O 2.027 -1.550 -1.337", "O 1.361 1.759 0.897", "O 1.676 -0.840 1.094", "O -0.638 -1.705 1.738", "H -1.870 2.295 0.339", "H -0.374 1.569 0.523", "H -1.172 -1.609 0.923", "H 1.988 -2.510 -1.475", "H 1.240 -1.188 -1.789", "H -1.763 0.801 1.071", "H 1.569 2.279 1.691", "H 1.886 2.155 0.181", "H 1.602 0.166 1.055", "H 1.843 -1.162 0.130", "H -0.651 -2.652 1.951", "H 0.755 -1.207 1.379"], "saddle 3": ["F -2.647 -0.271 -2.937", "Ge -1.602 -0.082 -1.537", "F -2.607 1.109 -0.673", "F -2.030 -1.308 -0.323", "N -0.219 -1.337 -2.178", "F -0.425 1.220 -1.887", "O -0.135 -0.088 3.615", "O 0.158 0.286 1.100", "O 0.596 2.669 0.309", "O 1.801 -1.349 -0.076", "H 1.963 -2.191 0.382", "H 0.177 -1.027 -3.073", "H 0.058 0.156 2.112", "H -0.608 -2.277 -2.312", "H 1.524 2.951 0.268", "H -1.075 -0.113 3.858", "H 0.329 2.515 -0.616", "H 0.852 -0.346 0.718", "H 0.406 1.256 0.868", "H 0.245 0.625 4.155", "H 2.681 -0.991 -0.279", "H 0.558 -1.408 -1.491"], "intermediate 3": ["F -0.972 -0.241 -0.765", "Ge -0.799 -1.035 0.864", "F -2.564 -0.988 1.196", "F -0.547 0.594 1.667", "N -0.993 -2.808 -0.034", "F -0.391 -1.874 2.408", "O 1.154 -1.112 0.458", "O -1.244 2.385 -1.484", "O 0.528 2.525 0.299", "O 2.319 0.940 -0.755", "H 1.586 -0.342 -0.025", "H -1.324 -3.520 0.626", "H -1.668 -2.761 -0.805", "H 1.701 -1.308 1.239", "H -2.088 2.811 -1.262", "H -0.102 -3.137 -0.422", "H -1.385 1.425 -1.344", "H 2.299 0.904 -1.726", "H 0.140 1.870 0.947", "H -0.203 2.597 -0.446", "H 1.298 2.025 -0.125", "H 3.254 1.051 -0.513"], "saddle 4": ["F 2.766 1.395 -1.488", "Ge 1.044 1.425 -1.001", "F 1.475 1.890 0.655", "F 0.672 2.970 -1.762", "N 2.056 -0.898 0.036", "F 0.612 0.265 -2.270", "O -0.757 1.223 -0.342", "O -1.127 0.478 2.189", "O -2.112 -0.916 -1.167", "O -0.511 -1.611 0.767", "H -0.867 1.105 0.647", "H 2.074 -1.857 -0.327", "H 2.325 -0.947 1.023", "H -1.308 0.509 -0.780", "H -0.515 0.750 2.892", "H 2.835 -0.431 -0.435", "H -2.021 0.569 2.559", "H 0.361 -1.262 0.406", "H -1.177 -1.509 0.008", "H -3.070 -0.949 -1.012", "H -1.968 -1.278 -2.057", "H -0.787 -0.922 1.459"], "the products' complex": ["F 3.042 -0.599 -0.199", "Ge 1.467 -0.292 0.612", "F -0.200 -0.001 1.229", "F 2.020 -1.029 2.154", "N -0.223 3.085 0.795", "F 1.972 1.385 1.108", "O 0.884 -2.077 -0.025", "O -1.546 -0.123 -1.780", "O -1.687 -2.435 -0.269", "O 0.824 0.429 -1.089", "H 1.285 -2.820 0.459", "H -0.874 2.933 1.574", "H -0.008 4.086 0.720", "H -0.116 -2.243 -0.070", "H -1.759 -0.935 -1.264", "H -0.662 2.765 -0.077", "H -2.180 0.550 -1.485", "H 0.648 2.541 0.957", "H -0.157 0.220 -1.372", "H -2.189 -2.402 0.562", "H -1.947 -3.267 -0.698", "H 1.406 0.232 -1.843"], "held point 1": ["F -2.117 2.698 -2.500", "Ge -1.222 1.332 -1.901", "F -1.858 -0.002 -2.810", "F 0.400 1.545 -2.475", "N -1.338 1.105 -0.104", "F -1.998 -1.202 0.701", "O 0.749 -1.477 -1.476", "O 1.336 1.765 0.968", "O 1.735 -0.804 0.804", "O 0.037 -1.777 2.439", "H -2.057 1.732 0.277", "H -0.432 1.358 0.333", "H -0.785 -1.692 1.908", "H 1.397 -1.581 -2.191", "H 0.286 -2.329 -1.427", "H -1.726 -0.294 0.345", "H 1.449 2.133 1.859", "H 1.890 2.313 0.388", "H 1.634 0.203 0.877", "H 1.382 -1.078 -0.117", "H 0.146 -2.727 2.604", "H 1.091 -1.223 1.497"], "intermediate 4": ["F -0.639 0.011 1.712", "Ge 1.073 -0.185 1.302", "F 0.908 -1.984 1.587", "F 2.251 -0.083 2.614", "N 1.178 1.784 1.055", "F -2.001 -1.595 -1.367", "O 1.615 -0.424 -0.393", "O -0.339 0.246 -2.008", "O -1.023 -3.188 0.111", "O -0.941 2.480 -0.901", "H 0.996 2.277 1.936", "H 2.108 2.071 0.728", "H -1.572 -2.288 -0.696", "H 1.821 -1.357 -0.577", "H 0.479 2.112 0.363", "H -0.329 -2.782 0.680", "H -0.645 1.143 -1.613", "H 0.483 -0.016 -1.480", "H -1.035 -0.450 -1.788", "H -1.688 -3.551 0.719", "H -1.828 2.524 -0.506", "H -0.874 3.257 -1.480"], "saddle 5": ["F -2.581 0.838 -2.207", "Ge -1.598 -0.047 -1.042", "F -2.198 -1.690 -1.508", "F -0.914 1.449 -0.260", "N -2.752 -0.172 0.541", "F -0.399 -1.557 1.041", "O 0.026 -0.394 -1.732", "O 2.249 0.248 -0.603", "O 2.024 -1.325 1.538", "O 1.554 2.552 0.186", "H 1.389 -0.030 -1.081", "H -3.092 0.755 0.825", "H -3.562 -0.778 0.365", "H 0.047 -1.272 -2.148", "H 2.070 1.219 -0.281", "H -2.225 -0.570 1.329", "H 2.297 -0.328 0.214", "H 0.598 2.392 0.044", "H 0.558 -1.477 1.265", "H 2.217 -0.921 2.402", "H 2.501 -2.173 1.526", "H 1.790 3.278 -0.414"], "intermediate 5": ["F -1.041 0.043 -0.997", "Ge -0.314 -1.507 -0.198", "F -0.214 -2.291 -1.838", "F -0.570 -0.662 1.454", "N -2.223 -2.122 -0.057", "F 0.157 -3.040 0.663", "O 1.402 -0.848 -0.270", "O 1.883 1.647 0.186", "O 0.451 1.490 2.249", "O 0.043 2.256 -1.425", "H 1.828 0.651 -0.015", "H -2.557 -2.085 0.911", "H -2.850 -1.542 -0.624", "H 1.866 -1.213 -1.040", "H 2.814 1.922 0.171", "H -2.317 -3.090 -0.380", "H 0.889 2.160 -0.836", "H 0.317 2.354 -2.356", "H -0.218 2.200 2.284", "H -0.016 0.628 1.975", "H -0.436 1.359 -1.323", "H 1.106 1.691 1.467"], "saddle 6": ["F -1.031 -0.001 -1.069", "Ge -0.336 -1.487 -0.191", "F -0.120 -2.352 -1.775", "F -0.665 -0.581 1.424", "N -2.232 -2.144 -0.109", "F 0.148 -2.956 0.767", "O 1.390 -0.804 -0.206", "O 1.783 1.634 0.046", "O 0.560 1.386 2.335", "O 0.026 2.359 -1.427", "H 1.701 0.581 -0.093", "H -2.705 -1.824 0.743", "H -2.777 -1.809 -0.910", "H 1.912 -1.215 -0.913", "H 2.694 1.927 -0.131", "H -2.266 -3.169 -0.114", "H 0.998 2.084 -0.714", "H 0.311 2.511 -2.345", "H -0.061 2.106 2.557", "H 0.022 0.578 2.001", "H -0.472 1.498 -1.420", "H 1.119 1.677 1.545"]}, "run_times": ["search by a learned potential (OrbMol-v2) plus a model of solvation, 2 runs (15 to 22 atoms): 392 to 1,287 s each on 16 vCPUs (AMD EPYC).", "convergence of saddles, with the descents to their ends, by B3LYP-D4 in C-PCM water, in PySCF, 13 runs (22 atoms): 166 to 792 s each on 8 vCPUs (AMD EPYC, Intel Xeon).", "relaxation of the lowest candidates by B3LYP-D4 in C-PCM water, in PySCF, 7 runs (22 atoms): 174 to 497 s each on 8 vCPUs (AMD EPYC, Intel Xeon).", "vibrations by B3LYP-D4 in C-PCM water, in PySCF, 14 runs (22 atoms): 436 to 757 s each on 16 vCPUs (AMD EPYC, Intel Xeon).", "def2-TZVPD single points in PySCF, in four functionals in SMD water, and in ωB97M-V also in C-PCM and a vacuum, 24 runs (2 to 22 atoms): 11 to 944 s each on 4 vCPUs (AMD EPYC, Intel Xeon).", "search by a learned potential (OrbMol-v2) plus a model of solvation, 4 runs (2 to 7 atoms): 11 to 112 s each on 4 vCPUs (AMD EPYC).", "relaxation of the lowest candidates by B3LYP-D4 in C-PCM water, in PySCF, 5 runs (2 to 15 atoms): 12 to 165 s each on 4 vCPUs (AMD EPYC, Intel Xeon).", "vibrations by B3LYP-D4 in C-PCM water, in PySCF, 5 runs (2 to 15 atoms): 7 to 311 s each on 4 vCPUs (AMD EPYC)."]}